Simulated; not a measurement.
{"formula": "CaAl2O(BO3)2", "space_group": "R-3c", "property": "barrier to an ion's migration", "of": {"ion": "Ca", "charge": 2, "mechanism": "vacancy", "path": "the easiest"}, "method": {"name": "r²SCAN in a supercell, on paths from nudged elastic bands in the learned potential PET-MAD", "program": "The DFT code, with UPET 0.3.1 and ASE 3.30 for the paths", "known_error": "For doubly charged ions in crystals without moments we have compared only four barriers with measurements, which plain r²SCAN missed by 0.1 to 0.3 eV, three of them too low; the highest of those barriers is about 2.7 eV."}, "notes": ["The barrier is the least energy, above the lowest form of one isolated vacancy, at which the hops that were found join into an endless path. The energy to make the vacancy, its binding to other defects, and zero-point motion are left out.", "The supercell has 96 atoms and repeats every 9.6 Å, with the crystal's lattice held. The vacancy is made by removing Ca²⁺, against a uniform background charge, so no polaron goes with it.", "The potential's own figures and the size corrections come from structures that the learned potential PET-MAD relaxed and DFT didn't. The potential was trained on r²SCAN, and has no notion of charge.", "Each energy has its own size correction, for the strain between the defect and its periodic copies, which the potential finds in a cell of 288 atoms. By a sum over point charges, the charge's interaction with its copies makes the barrier too high by about 2.7 eV divided by the static permittivity, which wasn't calculated.", "The search follows a limited number of forms and hops, and can miss a lower path.", "Fixed settings of the search for hops, unless a run says otherwise: BFGS relaxes the defect's forms to 0.015 eV/Å or for 150 steps, whichever comes first. Each hop is first relaxed halfway along, in up to 5 of the roomiest ways past the atoms in between. Only hops that may bear on a barrier, and a few more, get a band, by one of those ways. Another way gets one only if its middle lies below that band's top, so a lower way can be missed. A band starts with 5 to 9 images between its ends, and has springs of 1 eV/Å² and the improved tangent. FIRE moves it to 0.3 eV/Å or for 25 steps, and then, with its top image climbing and looser limits for the others, to 0.04 eV/Å or for 80 steps. A band that passes a resting place is split there. A top image that hasn't settled is then moved on its own, by BFGS. A hop is given up if its ends relax to other places, if over 0.12 eV/Å is left on its top image, or if an atom jumps over 2.2 Å between images. In a larger cell BFGS relaxes each form and saddle to 0.01 eV/Å or for 110 steps, with a saddle kept from moving along its unstable mode, or along its band if none is found. It counts as lost there if its fastest atom's distance to one of its 4 nearest neighbours changes by over 0.3 Å. Any band still running 120 minutes into the search is stopped, and so is any relaxation at 180 minutes.", "Fixed settings of the denser bands in PET-MAD: up to 12 hops that still have no saddle, and may decide the easiest path or the barrier that was asked for, get such bands from two starts, and keep the lower. Those have 7 to 35 images between their ends, whatever number the run has set, and springs of 5 eV/Å². FIRE moves them whole for up to 250 steps, and only then do their top images climb, by BFGS. They are given up 220 minutes into the search, and in this potential the search's other two limits on time are 180 minutes longer than usual.", "Fixed settings of DFT's correction of a hop: it takes up to 10 quasi-Newton steps, which start from the potential's force constants and move no atom over 0.2 Å. They end once the next is predicted to change the energy by under 0.02 eV, or 0.06 after the last that is allowed, and that change is added. A saddle whose first forces reach 0.15 eV/Å (rms) is also tested by a step off it, if any step is left.", "The remaining notes are on the crystal's structure and ground state.", "The gap in r²SCAN is typically 20 to 30% too narrow, by our tests."], "caution": "Some of these results are doubtful; see the notes after them.", "structure": {"cell": {"a": 4.821, "c": 46.675}, "sites": [["Ca", "6b", 0, 0, 0], ["Al", "12c", 0, 0, 0.2141], ["B", "12c", 0, 0, 0.1343], ["O", "6a", 0, 0, 0.25], ["O", "36f", 0.0316, 0.4032, 0.0314]], "relaxed_in": "r²SCAN", "starting_structure": "a calculated one from the Materials Project"}, "values": {"barrier_eV": 3.35, "path_crosses_the_crystal": "in the ab plane", "hops_calculated_in_DFT": [{"between": "two Ca sites", "length_Å": 4.82, "direction": "along a", "saddle_above_the_lowest_form_eV": 3.35}], "neighbours_of_the_moving_ion": {"at_the_limiting_saddle": "6 O at 2.32 to 2.49 Å and 2 B at 2.55 Å", "nearest_other_atom_there": "Al at 2.83 Å", "nearest_O_there_had_they_not_moved": "1.57 to 2.76 Å", "nearest_O_when_it_is_on_its_lattice_site": "6 at 2.38 Å"}, "size_correction_in_the_barrier_eV": -0.39, "by_the_learned_potential_alone": {"barrier_eV": 3.28, "energies_along_the_limiting_hop_without_size_correction_eV": [0.0, 0.17, 0.73, 2.15, 3.26, 3.67, 3.25, 2.17, 0.79, 0.19, 0.0], "limiting_hop_bows_by_Å": 0.2}}, "ground_state": {"method": "r²SCAN", "program": "dft", "energy_above_hull_meV_per_atom": 20, "magnetic_order": "none"}, "notes_on_the_results": {"notes": ["On the potential's vacancy and saddle, r²SCAN found forces of 0.23 eV/Å (rms). Relaxing them in r²SCAN moved atoms by up to 0.10 Å. That took 1 step for the vacancy and 1 step for the saddle.", "No barrier is given for all three directions, since Ca's sites don't join up in all three directions by hops of up to 7.1 Å, the longest that the search follows in so small a supercell.", "The potential's own barrier is rough, as any over 3 eV is, since a potential learns few cells that are so squeezed.", "In the supercell the potential has 3.67 eV for the saddle that limits its own easiest path, and on the same structures, with no atom moved, a second potential, PET-OMat, has 3.51 eV."]}, "run_times": {"this_property": ["The learned potential PET-MAD, relaxations and nudged elastic bands for a vacancy's hops, then single points of the smaller cell in PET-OMat (95 atoms, at least 1 path, minima and saddles relaxed again with 287 atoms): 6.1 min on 16 vCPUs (AMD EPYC).", "The learned potential PET-MAD, finite-difference Hessian to precondition DFT's steps, 2 runs (95 atoms): 2.7 to 2.8 min each on 4 vCPUs (AMD EPYC).", "r²SCAN single point, 5 runs (95 atoms, 1 k-point, charged cell): 24 to 32 s each on 4 vCPUs (AMD EPYC), summing to 2.3 min.", "Together these used 2.1 vCPU-hours."]}}